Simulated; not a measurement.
{"formula": "Ba4CaCl10", "space_group": "R-3m", "property": "relaxed structure and formation energy", "method": {"name": "r²SCAN+rVV10", "program": "dft"}, "notes": ["A learned potential took the relaxation's first steps, and DFT finished it. No distortion of lower symmetry was looked for, except any that an order of spins or orbitals brings, so the crystal may be unstable against one.", "The hull is built from a list of measured and predicted phases of these elements, in the same method. Most of those were relaxed by a learned potential and then loosely by DFT, which in a few left the potential's cell as it was.", "A label such as Ba1 counts that element's sites, in the structure's order.", "The formation energy is relative to bcc Ba, fcc Ca and Cl₂ molecules.", "The gap of a halide in r²SCAN+rVV10 is typically 25 to 35% too narrow, by our tests."], "values": {"formation_energy_eV_per_atom": -2.953, "energy_above_hull_meV_per_atom": 33, "cohesive_energy_eV_per_atom": 4.57, "band_gap_eV": 5.52, "gap_is_direct": true, "least_direct_gap_eV": 5.52, "density_g_per_cm3": 3.4, "volume_Å3_per_atom": 30.74, "magnetic_order": "none", "dimensions_of_bonding": 3, "is_polar": false, "nearest_neighbours_Å": {"Ca–Cl": 2.77, "Ba–Cl": 3.11}, "neighbours": {"Ba1 and Ba2": "8 Cl at 3.11 to 3.19 Å [BaCl₈ cube]", "Ca": "8 Cl (2 at 2.77 and 6 at 3.04 Å) [CaCl₈ cube]", "Cl1": "1 Ca at 2.77 Å and 3 Ba at 3.13 Å", "Cl2, Cl3 and Cl5": "4 Ba at 3.13 to 3.19 Å", "Cl4": "3 Ca at 3.04 Å and 1 Ba at 3.11 Å"}, "lowest_mixture_of_other_formulas": [{"formula": "BaCl2", "space_group": "Pnma", "share_of_atoms": 0.8, "formation_energy_eV_per_atom": -3.03, "structure_is_from": "the Materials Project"}, {"formula": "CaCl2", "space_group": "Pbca", "share_of_atoms": 0.2, "formation_energy_eV_per_atom": -2.808, "structure_is_by_analogy": true}], "energy_above_that_mixture_meV_per_atom": 33}, "structure": {"cell": {"a": 5.091, "c": 61.627}, "sites": [["Ba", "6c", 0, 0, 0.2013], ["Ba", "6c", 0, 0, 0.396], ["Ca", "3a", 0, 0, 0], ["Cl", "6c", 0, 0, 0.045], ["Cl", "6c", 0, 0, 0.1498], ["Cl", "6c", 0, 0, 0.2529], ["Cl", "6c", 0, 0, 0.3456], ["Cl", "6c", 0, 0, 0.4477]], "relaxed_in": "r²SCAN+rVV10", "before_relaxation": {"source": "a calculated one, made by putting other elements into a structure from the Materials Project or the Crystallography Open Database and relaxing it with the learned potential PET-OMat", "space_group": "R-3m", "cell": {"a": 5.152, "c": 62.888}, "sites": [["Ba", "6c", 0, 0, 0.2014], ["Ba", "6c", 0, 0, 0.3957], ["Ca", "3a", 0, 0, 0], ["Cl", "6c", 0, 0, 0.0446], ["Cl", "6c", 0, 0, 0.1498], ["Cl", "6c", 0, 0, 0.2531], ["Cl", "6c", 0, 0, 0.3457], ["Cl", "6c", 0, 0, 0.4474]]}}, "notes_on_the_results": {"notes": ["Through its 8 Cl, Ba1 shares edges with 12 Ba. Through its 8 Cl, Ba2 shares edges with 9 Ba and 3 Ca. Through its 8 Cl, Ca shares edges with 6 Ba and 6 Ca.", "The CaCl₂ in the mixture lies 10 meV per atom below a measured form, which is in space group Pnnm (COD 1011280).", "Another structure of this formula, one from Alexandria in space group I4/m, lies 3 meV per atom above the crystal, which counts as a tie, and has nearly the same volume.", "No moments survive from a start with parallel spins.", "The band gap is direct, at the zone-boundary point k = (0, 0.5, 1). The valence bands are as high at a point near k = (0.31, 0.35, 0.33), to within 0.01 eV. Here k is in the reciprocal axes of the conventional cell."], "on_the_method": {"known_error": "On compounds with a large volume per atom in our tests, it missed measured formation enthalpies by 0.06 eV per atom and volumes by 1.7% on average. Its competing phases and elements may have used any of our builds. Put on one zero, their energies agreed within 0.13 meV per atom in nine of ten, but about one magnetic run in fifty ended in another state."}}, "run_times": {"relaxation_and_ground_state": ["The learned potential PET-MAD, first guess at the structure, which DFT may not use (15 atoms): 14 s on 4 vCPUs (Intel Xeon).", "r²SCAN+rVV10 single point (15 atoms, 25 k-points, spin-polarised): 21 s on 4 vCPUs (Intel Xeon).", "r²SCAN+rVV10 single point (15 atoms, 121 k-points): 5 s on 16 vCPUs (Intel Xeon).", "r²SCAN+rVV10 relaxation (15 atoms, 25 k-points, 5 steps): 7 s on 16 vCPUs (Intel Xeon).", "r²SCAN+rVV10 single point with band energies (15 atoms, 25 k-points, bands at 22 k-points): 6 s on 16 vCPUs (Intel Xeon).", "r²SCAN+rVV10 single point with band energies, 2 runs (15 atoms, 25 k-points): 15 s (bands at 15 k-points) and 17 s (bands at 13 k-points) on 4 vCPUs (Intel Xeon).", "Together these used 9.3 vCPU-minutes."]}}